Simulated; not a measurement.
{"formula": "CoSn3", "space_group": "Cmce", "property": "shifts of the vibrations at Γ with pressure", "method": {"name": "harmonic modes at Γ, from force constants by displacements in r²SCAN, in cells with 2% less and more volume, with the shape and atoms relaxed, in the same magnetic order", "program": "The DFT code, with our own scripts for the modes and their slopes", "known_error": "In our only test on a metal, Sb, the slope was nearly twice the measured one, while in 14 insulators without moments, half of 62 measured slopes, all under 10 cm⁻¹ per GPa, were met within 0.4."}, "notes": ["A Grüneisen parameter is −d ln ν/d ln V, and a slope is that times the frequency over the bulk modulus, both at zero pressure and 0 K.", "A line whose frequency is imaginary or zero is given no shift.", "Under 50 cm⁻¹ neither a Grüneisen parameter nor a slope counts as a value, since a small error in the forces can change them much.", "In our tests, two codes' Grüneisen parameters differed by up to 0.15 for lines above 170 cm⁻¹, and mostly by up to 0.4 for those from 90 to 150, and none under 90 was compared. For a line near 90 cm⁻¹ that pressure softens fast, they were −5.9 and −4.4.", "In our tests on 20 non-magnetic metals in r²SCAN, 1.5 times the k-points along each axis changed the highest line's Grüneisen parameter by 3% or less in 18, and by 10 and 14% in the other two.", "A negative frequency is an imaginary one.", "The k-points can move a metal's low modes far: in our tests a denser mesh raised one by half in one metal, and made a large imaginary one real in another.", "The values leave out spin–orbit coupling.", "The remaining notes are on the crystal's structure and ground state.", "r²SCAN puts the magnetic metals Cr, Fe and Co too low in energy beside many of their compounds, so one that has been made can seem unstable, most of all where that element is among its competing phases. r²SCAN puts grey tin, the reference for Sn, about 0.1 eV per atom too far below white tin, the metal (against the real difference in Mehl et al., arXiv:2010.07168). So a metal's formation energy can be about 0.1 eV too high for each Sn atom, as our fit to measured intermetallics also finds, with a wide scatter. That changes its energy above the hull only where elemental Sn is a competing phase.", "r²SCAN can give a metal moments that are too large, or that the real one lacks, and can choose the wrong order."], "caution": "Some of these results are doubtful; see the notes after them.", "values": {"highest_mode_slope_cm-1_per_GPa": 6.9, "highest_mode_gruneisen_parameter": 1.55, "least_gruneisen_parameter_of_modes_from_50_cm-1": null, "modes": [{"frequency_cm-1": -7, "symmetry": "B3u", "allowed_in": "infrared", "gruneisen_parameter": null, "slope_cm-1_per_GPa": null, "kinetic_energy_and_motion": "Sn 100%"}, {"frequency_cm-1": 30, "symmetry": "Ag", "allowed_in": "Raman", "gruneisen_parameter": null, "slope_cm-1_per_GPa": null, "kinetic_energy_and_motion": "Sn 100%"}, {"frequency_cm-1": 42, "symmetry": "B1g", "allowed_in": "Raman", "gruneisen_parameter": null, "slope_cm-1_per_GPa": null, "kinetic_energy_and_motion": "Sn 98%"}, {"frequency_cm-1": 43, "symmetry": "B2g", "allowed_in": "Raman", "gruneisen_parameter": null, "slope_cm-1_per_GPa": null, "kinetic_energy_and_motion": "Sn 98%"}, {"frequency_cm-1": 56, "symmetry": "B1u", "allowed_in": "infrared", "gruneisen_parameter": 3.5, "slope_cm-1_per_GPa": 4.2, "kinetic_energy_and_motion": "Sn 96%"}, {"frequency_cm-1": 67, "symmetry": "B1g", "allowed_in": "Raman", "gruneisen_parameter": 1.9, "slope_cm-1_per_GPa": 2.8, "kinetic_energy_and_motion": "Sn 99%"}, {"frequency_cm-1": 67, "symmetry": "B2u", "allowed_in": "infrared", "gruneisen_parameter": 3.7, "slope_cm-1_per_GPa": 5.3, "kinetic_energy_and_motion": "Sn 95%"}, {"frequency_cm-1": 70, "symmetry": "Au", "allowed_in": "neither Raman nor infrared", "gruneisen_parameter": null, "slope_cm-1_per_GPa": null, "kinetic_energy_and_motion": "Sn 100%"}, {"frequency_cm-1": 84, "symmetry": "Ag", "allowed_in": "Raman", "gruneisen_parameter": 1.5, "slope_cm-1_per_GPa": 2.7, "kinetic_energy_and_motion": "Sn 100%"}, {"frequency_cm-1": 84, "symmetry": "B3u", "allowed_in": "infrared", "gruneisen_parameter": 1.3, "slope_cm-1_per_GPa": 2.4, "kinetic_energy_and_motion": "Sn 100%"}, {"frequency_cm-1": 85, "symmetry": "B3g", "allowed_in": "Raman", "gruneisen_parameter": 1.2, "slope_cm-1_per_GPa": 2.2, "kinetic_energy_and_motion": "Sn 100%"}, {"frequency_cm-1": 94, "symmetry": "B1u", "allowed_in": "infrared", "gruneisen_parameter": 1.4, "slope_cm-1_per_GPa": 2.8, "kinetic_energy_and_motion": "Sn 92%"}, {"frequency_cm-1": 99, "symmetry": "B2g", "allowed_in": "Raman", "gruneisen_parameter": 0.7, "slope_cm-1_per_GPa": 1.6, "kinetic_energy_and_motion": "Sn 89%"}, {"frequency_cm-1": 103, "symmetry": "B1g", "allowed_in": "Raman", "gruneisen_parameter": 1.1, "slope_cm-1_per_GPa": 2.4, "kinetic_energy_and_motion": "Sn 82%, Co 18%"}, {"frequency_cm-1": 103, "symmetry": "B3g", "allowed_in": "Raman", "gruneisen_parameter": null, "slope_cm-1_per_GPa": null, "kinetic_energy_and_motion": "Sn 99%"}, {"frequency_cm-1": 104, "symmetry": "B2u", "allowed_in": "infrared", "gruneisen_parameter": 1.6, "slope_cm-1_per_GPa": 3.5, "kinetic_energy_and_motion": "Sn 90%"}, {"frequency_cm-1": 104, "symmetry": "Ag", "allowed_in": "Raman", "gruneisen_parameter": 1.9, "slope_cm-1_per_GPa": 4.3, "kinetic_energy_and_motion": "Sn 100%"}, {"frequency_cm-1": 106, "symmetry": "B1u", "allowed_in": "infrared", "gruneisen_parameter": 1.2, "slope_cm-1_per_GPa": 2.6, "kinetic_energy_and_motion": "Sn 96%"}, {"frequency_cm-1": 110, "symmetry": "B3g", "allowed_in": "Raman", "gruneisen_parameter": 1.8, "slope_cm-1_per_GPa": 4.3, "kinetic_energy_and_motion": "Sn 76%, Co 24%"}, {"frequency_cm-1": 115, "symmetry": "B2g", "allowed_in": "Raman", "gruneisen_parameter": 1.7, "slope_cm-1_per_GPa": 4.3, "kinetic_energy_and_motion": "Sn 85%, Co 15%"}, {"frequency_cm-1": 118, "symmetry": "Au", "allowed_in": "neither Raman nor infrared", "gruneisen_parameter": 2.3, "slope_cm-1_per_GPa": 5.8, "kinetic_energy_and_motion": "Sn 56%, Co 44%"}, {"frequency_cm-1": 124, "symmetry": "B2u", "allowed_in": "infrared", "gruneisen_parameter": 1.5, "slope_cm-1_per_GPa": 4.0, "kinetic_energy_and_motion": "Sn 82%, Co 18%"}, {"frequency_cm-1": 125, "symmetry": "Au", "allowed_in": "neither Raman nor infrared", "gruneisen_parameter": 2.0, "slope_cm-1_per_GPa": 5.4, "kinetic_energy_and_motion": "Sn 100%"}, {"frequency_cm-1": 125, "symmetry": "B1u", "allowed_in": "infrared", "gruneisen_parameter": 1.3, "slope_cm-1_per_GPa": 3.5, "kinetic_energy_and_motion": "Sn 83%, Co 17%"}, {"frequency_cm-1": 132, "symmetry": "B1g", "allowed_in": "Raman", "gruneisen_parameter": 0.3, "slope_cm-1_per_GPa": 0.8, "kinetic_energy_and_motion": "Sn 82%, Co 18%"}, {"frequency_cm-1": 137, "symmetry": "B3u", "allowed_in": "infrared", "gruneisen_parameter": 0.6, "slope_cm-1_per_GPa": 1.8, "kinetic_energy_and_motion": "Sn 99%"}, {"frequency_cm-1": 138, "symmetry": "Ag", "allowed_in": "Raman", "gruneisen_parameter": 1.3, "slope_cm-1_per_GPa": 3.8, "kinetic_energy_and_motion": "Sn 86%"}, {"frequency_cm-1": 143, "symmetry": "B2g", "allowed_in": "Raman", "gruneisen_parameter": 1.2, "slope_cm-1_per_GPa": 3.8, "kinetic_energy_and_motion": "Sn 67%, Co 33%"}, {"frequency_cm-1": 143, "symmetry": "B2u", "allowed_in": "infrared", "gruneisen_parameter": 1.5, "slope_cm-1_per_GPa": 4.6, "kinetic_energy_and_motion": "Sn 92%"}, {"frequency_cm-1": 146, "symmetry": "B3g", "allowed_in": "Raman", "gruneisen_parameter": 0.8, "slope_cm-1_per_GPa": 2.6, "kinetic_energy_and_motion": "Sn 100%"}, {"frequency_cm-1": 147, "symmetry": "Au", "allowed_in": "neither Raman nor infrared", "gruneisen_parameter": 0.1, "slope_cm-1_per_GPa": 0.5, "kinetic_energy_and_motion": "Sn 98%"}, {"frequency_cm-1": 154, "symmetry": "B3u", "allowed_in": "infrared", "gruneisen_parameter": 1.6, "slope_cm-1_per_GPa": 5.4, "kinetic_energy_and_motion": "Co 84%, Sn 16%"}, {"frequency_cm-1": 164, "symmetry": "B1g", "allowed_in": "Raman", "gruneisen_parameter": 1.1, "slope_cm-1_per_GPa": 4.0, "kinetic_energy_and_motion": "Co 84%, Sn 16%"}, {"frequency_cm-1": 166, "symmetry": "Ag", "allowed_in": "Raman", "gruneisen_parameter": 0.7, "slope_cm-1_per_GPa": 2.3, "kinetic_energy_and_motion": "Sn 100%"}, {"frequency_cm-1": 167, "symmetry": "B2g", "allowed_in": "Raman", "gruneisen_parameter": 1.2, "slope_cm-1_per_GPa": 4.3, "kinetic_energy_and_motion": "Co 73%, Sn 27%"}, {"frequency_cm-1": 169, "symmetry": "Au", "allowed_in": "neither Raman nor infrared", "gruneisen_parameter": 0.5, "slope_cm-1_per_GPa": 2.0, "kinetic_energy_and_motion": "Co 53%, Sn 47%"}, {"frequency_cm-1": 182, "symmetry": "B1u", "allowed_in": "infrared", "gruneisen_parameter": 1.6, "slope_cm-1_per_GPa": 6.2, "kinetic_energy_and_motion": "Co 82%, Sn 18%"}, {"frequency_cm-1": 183, "symmetry": "B1g", "allowed_in": "Raman", "gruneisen_parameter": 1.94, "slope_cm-1_per_GPa": 7.6, "kinetic_energy_and_motion": "Co 78%, Sn 22%"}, {"frequency_cm-1": 185, "symmetry": "B2g", "allowed_in": "Raman", "gruneisen_parameter": 1.58, "slope_cm-1_per_GPa": 6.3, "kinetic_energy_and_motion": "Co 66%, Sn 34%"}, {"frequency_cm-1": 186, "symmetry": "B2u", "allowed_in": "infrared", "gruneisen_parameter": 1.85, "slope_cm-1_per_GPa": 7.4, "kinetic_energy_and_motion": "Co 78%, Sn 22%"}, {"frequency_cm-1": 192, "symmetry": "B2u", "allowed_in": "infrared", "gruneisen_parameter": 1.69, "slope_cm-1_per_GPa": 7.0, "kinetic_energy_and_motion": "Co 67%, Sn 33%"}, {"frequency_cm-1": 194, "symmetry": "B1u", "allowed_in": "infrared", "gruneisen_parameter": 1.93, "slope_cm-1_per_GPa": 8.0, "kinetic_energy_and_motion": "Co 72%, Sn 28%"}, {"frequency_cm-1": 195, "symmetry": "B3g", "allowed_in": "Raman", "gruneisen_parameter": 0.93, "slope_cm-1_per_GPa": 3.9, "kinetic_energy_and_motion": "Sn 99%"}, {"frequency_cm-1": 199, "symmetry": "Ag", "allowed_in": "Raman", "gruneisen_parameter": 1.9, "slope_cm-1_per_GPa": 8.1, "kinetic_energy_and_motion": "Co 86%"}, {"frequency_cm-1": 206, "symmetry": "B3g", "allowed_in": "Raman", "gruneisen_parameter": 1.55, "slope_cm-1_per_GPa": 6.9, "kinetic_energy_and_motion": "Co 74%, Sn 26%"}], "bulk_modulus_GPa": 47, "percent_change_of_axes_for_1_percent_of_volume": {"a": 0.53, "b": 0.25, "c": 0.23}}, "structure": {"cell": {"a": 17.213, "b": 6.259, "c": 6.277}, "sites": [["Co", "8d", 0.0789, 0, 0], ["Sn", "8f", 0, 0.162, 0.3386], ["Sn", "16g", 0.1652, 0.2036, 0.7046]], "relaxed_in": "r²SCAN", "starting_structure": "a calculated one from the Materials Project"}, "ground_state": {"method": "r²SCAN", "program": "dft", "energy_above_hull_meV_per_atom": 92, "magnetic_order": "antiferromagnetic"}, "notes_on_the_results": {"notes": ["The lines at 30, 70 and 103 cm⁻¹ move too unevenly on the two sides to have a single slope. Squeezing and stretching give Grüneisen parameters of 21.22 and 2.32 at 30 cm⁻¹; 4.49 and 0.62 at 70 cm⁻¹; 3.71 and 1.76 at 103 cm⁻¹. Any other figure for such a line is the mean of the two sides', and counts as no value.", "If it's really a metal, free electrons largely hide the infrared lines.", "The lowest frequency is too near zero to tell whether the crystal would distort, since for such a vibration a real one under 20 cm⁻¹ can't be told from an imaginary one.", "Its harmonic spectrum, by frozen waves, has a mode of 13i cm⁻¹ at Γ, so the crystal may distort at 0 K, and all of this is for the undistorted structure. r²SCAN can invent an imaginary mode in a magnetic metal: in our test it gave a stable ferromagnet (hcp Co) a large one, in two programs."]}, "run_times": {"this_property": ["r²SCAN relaxation in a fixed cell, 8 runs (32 atoms, 128 k-points, spin-polarised): from 89 s (1 step) to 3.4 min (5 steps) on 16 vCPUs (AMD EPYC), summing to 19 min.", "r²SCAN finite-difference Γ-point phonons with their ground state, 3 runs (32 atoms, 128 k-points, spin-polarised): 4.7 to 8.8 h each on 16 vCPUs (AMD EPYC), summing to 19 h.", "Together these used 314 vCPU-hours."]}}